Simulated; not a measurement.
{"material": "amorphous Al₀.₇B₀.₃O₁.₅ on GaN", "family": "amorphous insulators on GaN and silicon carbide", "design": {"channel": "GaN", "host": "Al", "guest": "B", "share": 0.3, "nitrogen": 0}, "what": "band alignment of amorphous Al₀.₇B₀.₃O₁.₅ on GaN(0001)", "method": "The line-up is the mean of 10 stacks in r²SCAN, and the insulator's edges are the median of 6 vibrating cells in dielectric-dependent PBE0. All were quenched with the learned potential PET-MAD. The channel's edges are HSE06's, with spin–orbit coupling. The code is our DFT code, but for the channel's lattice and spin–orbit shift and the permittivity, which are VASP's. The interfaces are abrupt, with no interlayer. A stack has a gap if r²SCAN gives it over 0.3 eV at its one k-point. The others are averaged in, and the barriers are unsound if they are the majority. The optical permittivity is from r²SCAN in VASP.", "check_against_measurements": {"summary": "Barriers for holes were compared with 18 photoemission values from three groups, mostly of simple oxides on GaN. A change of insulator within one group's values was 0.63 eV off, against 1.03 eV for predicting no change, but among the metal oxides alone it was hardly better than predicting no change. Barriers for electrons failed the same check (1.6 eV off, no better than no change), and oxynitrides, the interface's own dipole and the other properties are unchecked.", "properties": {"barrier for holes": {"bar": "missed, with an error in a change of 0.63 eV, where 0.5 was allowed and predicting no change gives 1.03", "least_change_taken_as_resolved": "0.65 eV"}}, "failed": {"barrier for electrons": "an error in a change of 1.63 eV, against a bar of 0.50 and 1.60 for predicting no change"}}, "known_limit": "Against 12 measured cases on GaN and SiC, ten of this method's conduction edges were within about 0.8 eV, as often high as low. MgO's was about 3 eV too low, and that of an oxide of Al and Ti 1.5 eV too high. So a change in the barrier for electrons between insulators was no better than predicting none.", "caveats": ["By our own rule, a cell is partly crystallised if its cations' strongest Bragg peak is over half a perfect crystal's. Glassy ones have 0.15 to 0.4 of it, and some lie between.", "The hybrid's gaps of these glasses can miss those of real films by about 2 eV either way. Silica's is 9.9 eV against a measured 8.9 (Afanas'ev and Stesmans, 2000), and MgO's barriers on GaN are 2.3 eV for holes and 0.1 for electrons, against a measured 1.2 and 2.8 (Supardan and colleagues, 2019)."], "against_photoemission": "This very pair wasn't compared. In the check's Al₂O₃ on GaN, the insulator's conduction edge over the channel's valence edge is 0.13 eV above the median of 3 series of measurements (whose values span 0.8 eV), and the barrier for holes is within 0.1 eV of the median of 2 series of measurements (whose values span 0.8 eV). This design may miss by another amount.", "percent_of_stacks_with_a_gap": 90.0, "channel_gap_ev": 3.154, "values": {"electron_barrier_ev": 3.351, "hole_barrier_ev": 1.656, "insulator_gap_ev": 8.16, "density_g_cm3": 2.509, "optical_permittivity": 2.416}, "standard_errors_of_sampling": {"electron_barrier_ev": 0.182, "hole_barrier_ev": 0.187, "insulator_gap_ev": 0.11, "density_g_cm3": 0.021, "optical_permittivity": 0.021}, "partly_crystallised_but_counted_with_the_rest": {"stacks": "0 of 10", "cells_of_the_glass": "0 of 6"}, "definitions": "The barrier for holes is the channel's valence edge less the insulator's, and that for electrons is the insulator's conduction edge less the channel's. By our own rule, the glass's valence edge passes over one filled level for every 20 anions, which in oxides usually puts it 0.2 to 0.7 eV under the highest, and with nitrogen can put it further. Its conduction edge passes over up to as many empty levels that are spread over fewer than ten atoms.", "run_times": ["r²SCAN and HSE06 on the channel's crystal in our DFT code (4 atoms): 11 s on 16 vCPUs (Intel Xeon).", "melt, quench and vibrations of the glass with PET-MAD, 6 runs (125 atoms): 1,975 to 2,068 s each on 4 vCPUs (AMD EPYC).", "r²SCAN relaxation of the glass in our DFT code, 6 runs (125 atoms): 173 to 475 s each on 16 vCPUs (AMD EPYC, Intel Xeon).", "levels of the glass in our DFT code, once with HSE06 and twice with dielectric-dependent PBE0, 6 runs (125 atoms): 209 to 806 s each on 16 vCPUs (AMD EPYC).", "melt and quench of the insulator on the channel with PET-MAD, 10 runs (312 atoms): 1,537 to 1,995 s each on 16 vCPUs (AMD EPYC).", "r²SCAN relaxation of the stack in our DFT code, 10 runs (402 atoms): 448 to 1,365 s each on 16 vCPUs (AMD EPYC, Intel Xeon)."]}